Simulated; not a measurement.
{"formula": "YPt4Zn8", "space_group": "I4/mmm", "property": "optical response and colour of a metal", "method": {"name": "r²SCAN", "program": "dft", "known_error": "In our tests on 21 metals, its reflectance near 633 nm missed the measured one by 4 percentage points in the median, but by 19 to 28 in copper, TiN and AuAl₂, and in an earlier test by 38 in VN."}, "notes": ["The spectrum is that of independent particles, without local fields or spin–orbit coupling. The free electrons' damping isn't calculated, but taken as 0.1 eV. The transitions between bands are smeared by 0.1 eV, and their lifetimes, which would smooth peaks and dips, are left out.", "A reflectance is a flat surface's at normal incidence, and the colour is that of its mirror reflection in daylight. They and ε are means over polarisations. The film is free-standing and has that mean ε, and the sunlight is AM1.5G. The sphere is far smaller than the wavelength, and a value for a range is a mean over photon energy.", "The lowest plasmon is taken as the first energy at which ε₁ rises through zero with an ε₂ under 2, or under 5 if that zero is sharp. The strongest peak of energy loss can lie far higher. Over 8 eV ε₁ often grazes zero, so the plasmon can be many eV wide, and another zero could have counted. Its energy hasn't been tested against measurement."], "structure": {"cell": {"a": 8.673, "c": 5.453}, "sites": [["Y", "2a", 0, 0, 0], ["Pt", "8f", 0.25, 0.25, 0.25], ["Zn", "8i", 0.3484, 0, 0], ["Zn", "8j", 0.2833, 0.5, 0]], "relaxed_in": "r²SCAN", "starting_structure": "a calculated one from the Alexandria database"}, "values": {"unscreened_plasma_energy_of_free_electrons_eV": 5.38, "least_unscreened_plasma_energy_over_polarisations_eV": 4.38, "polarisation_of_plasmon_and_onset": "across c", "lowest_plasmon_eV": 13.67, "interband_onset_eV": null, "reflectance_percent": {"450 nm": 45, "550 nm": 62, "633 nm": 69, "650 nm": 71}, "permittivity_at_633_nm": {"ε1": -9.6, "ε2": 8.7}, "interband_ε2": {"0.5 eV": 106, "0.75 eV": 62, "1 eV": 37, "1.25 eV": 22, "1.5 eV": 13, "2 eV": 8.3, "3 eV": 7.5, "5 eV": 7.3}, "plasmonic_quality_−ε1/ε2_at_633_nm": 1.1, "colour_CIELAB": {"L*": 83, "a*": 0, "b*": 16, "C*": 16}, "sunlight_absorbed_by_an_opaque_piece_percent": 31, "daylight_through_a_10_nm_film_percent": 44, "width_of_hyperbolic_range_eV": 0.0, "absorption_of_a_small_sphere_in_water_um2_per_um3": {"400 to 700 nm": 27, "700 to 1350 nm": 3.9}, "mean_interband_ε2_from_800_to_2500_nm": 44}, "ground_state": {"method": "r²SCAN", "program": "dft", "energy_above_hull_meV_per_atom": 52, "magnetic_order": "none"}, "notes_on_the_results": {"notes": ["The free electrons' plasma energy is 5.38 eV (5.8 across c and 4.4 along c). The plasmon is given for light polarised across c, where the crystal conducts best. That polarisation's ε₁ first rises through zero at 3.18 eV, but with an ε₂ of 6.6 that is too damped to count as a plasmon. The lowest zero that is sharp, or has little loss, is the plasmon at 13.67 eV.", "Up to 8 eV, the mean ε₂ of the transitions between bands has a local peak of 10 at 4.1 eV. For light polarised across c, the ε₂ of the transitions between bands is already over 1 at 0.3 eV, the lowest energy that is looked at, so no onset is given. A clear window, in which it stays under 1 just above the plasmon, is looked for only where the plasmon lies under 5 eV.", "At 633 nm, by axis, ε is −15 + 6.8i across c and 0.70 + 12i along c. Depending on the polarisation, it reflects 82% across c and 45% along c, a contrast of 37 points.", "Between 0.5 and 5 eV, a small sphere of it in water absorbs with its most prominent peak at 2.82 eV, where its cross-section for each volume is 41 μm² per μm³ and ε is −2.9 + 5.6i for the polarisation that absorbs most. By 5 eV that cross-section has risen further, to 69. The sphere's plasmon needs ε₁ near −3.5 and a small ε₂.", "From 1.88 eV to 3.17 eV, ε₁ is negative for one polarisation and positive for another, and that is the widest of several such stretches. But to count as hyperbolic it has to be larger in size than ε₂ in both, and no such range is 0.05 eV wide. Within that stretch it comes nearest at 2.76 eV, where ε is −3.5 + 5.6i across c and 5.1 + 9.1i along c."]}, "run_times": {"this_property": ["r²SCAN single point with independent-particle optics (13 atoms, 320 k-points, 80-point k-mesh for the optics, 178 bands, k·p interpolation between the k-points): 3.3 min on 4 vCPUs (Intel Xeon)."]}}